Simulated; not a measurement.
{"formula": "SrMg4Ir2", "space_group": "P4_2/mnm", "property": "Mössbauer parameters", "of": {"nucleus": "193Ir"}, "method": {"name": "r²SCAN", "program": "dft", "known_error": "These runs use's own PAW data, which differ from the ground state's."}, "notes": ["Spin–orbit coupling is left out, which can move the gradients at and beside Ir. In our tests it moved some heavy elements' by next to nothing, and Bi's in Bi₂Se₃ by over half.", "Where the asymmetry is near 1, the signs and Vzz's axis say little."], "values": {"sites": {"Ir": {"isomer_shift_mm_per_s": 1.31, "quadrupole_splitting_mm_per_s": 1.37, "Vzz_1e21_V_per_m2": 7.73, "asymmetry": 0.99}}}, "structure": {"cell": {"a": 8.183, "c": 4.323}, "sites": [["Sr", "2a", 0, 0, 0], ["Mg", "8i", 0.1685, 0.5872, 0], ["Ir", "4f", 0.2729, 0.2729, 0]], "relaxed_in": "r²SCAN", "starting_structure": "a calculated one from the Alexandria database"}, "ground_state": {"method": "r²SCAN", "program": "dft", "energy_above_hull_meV_per_atom": 58, "magnetic_order": "none"}, "notes_on_the_results": {"notes": ["The parameters are for atoms at rest. Velocities are for the γ ray of 73 keV. The splitting has the sign of eQVzz, for the ground level's tabulated quadrupole moment Q of +751 mb (Stone, IAEA, INDC(NDS)-0833, 2021).", "At Ir the asymmetry is so near 1 that the quadrupole splitting and Vzz have no sign.", "By Löwdin's projections in the DFT code, Ir's d orbitals hold 8.77 electrons, and dxy + dx²−y² − (dxz + dyz)/2 − dz² is −0.02, with z along the axis of Vzz. These counts move charge from anions to cations, so they compare only between sites with like neighbours, and to about 0.03 electron. A positive imbalance makes Vzz more positive, but uneven p orbitals, which aren't counted, often outweigh it.", "The isomer shift is against Ir metal, from the density at the nucleus by a straight line that is fitted to the measured shifts of 7 sites. So few sites make the known error itself unsure, and five of them are complex ions, which we calculated in salts of our own choice."]}, "run_times": {"this_property": ["r²SCAN single point with electric field gradients (14 atoms, 648 k-points): 94 s on 4 vCPUs (Intel Xeon).", "r²SCAN single point with electric field gradients on a coarser k-mesh as a check (14 atoms, 300 k-points): 96 s on 4 vCPUs (Intel Xeon).", "r²SCAN single point (14 atoms, 300 k-points): 18 s on 4 vCPUs (AMD EPYC).", "Together these used 14 vCPU-minutes."]}}